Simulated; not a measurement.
{"formula": "ZrCoSb", "space_group": "F-43m", "property": "relaxed structure and ground state", "method": {"name": "optB88-vdW", "program": "VASP 6.6.1", "in_general": "The crystal is relaxed with density functional theory in VASP, a plane-wave PAW code, using optB88-vdW, a nonlocal van der Waals functional, with spin. DFT starts from a learned potential's guess (PET-MAD or PET-OMat) where that lies near the starting structure, and from the starting structure too where the guess goes far. A few collinear magnetic orders are tried wherever a moment survives, and the relaxation keeps the starting symmetry unless such an order lowers it. All this is at 0 K, for perfectly ordered crystals, without zero-point energy, spin–orbit coupling or a Hubbard U. VASP gives the energies, forces and stresses, and our own optimiser moves the atoms and the cell, with the stress corrected for the finite cutoff."}, "values": {"volume_Å3_per_atom": 18.85, "density_g_per_cm3": 7.99, "formation_energy_eV_per_atom": -0.758, "band_gap_eV": 1.07, "least_direct_gap_eV": 1.75, "magnetic_order": "none"}, "structure": {"cell": {"a": 6.093}, "sites": [["Zr", "4a", 0, 0, 0], ["Co", "4c", 0.25, 0.25, 0.25], ["Sb", "4b", 0.5, 0.5, 0.5]], "relaxed_in": "optB88-vdW", "starting_structure": "a calculated one from the Open Quantum Materials Database", "before_relaxation": {"space_group": "F-43m", "cell": {"a": 6.069}, "sites": [["Zr", "4a", 0, 0, 0], ["Co", "4c", 0.25, 0.25, 0.25], ["Sb", "4b", 0.5, 0.5, 0.5]]}}, "notes_on_the_results": {"notes": ["Relaxed ZrCoSb: space group F-43m, 3 atoms in the primitive cell, 18.85 Å³ per atom, 7.99 g/cm³", "Neighbours: Zr has 4 Co at 2.64 Å and 6 Sb at 3.05 Å. Co has 4 Sb at 2.64 Å and 4 Zr at 2.64 Å. Sb has 4 Co at 2.64 Å and 6 Zr at 3.05 Å.", "Formation energy: −0.758 eV per atom, from hcp Zr (space group P6_3/mmc), ferromagnetic hcp Co (space group P6_3/mmc) and rhombohedral Sb (space group R-3m).", "Magnetism: no moments survive from a start with parallel spins.", "Band gap (optB88-vdW): 1.07 eV, indirect, from L to X. The least direct gap is 1.75 eV, at a point near k = (1, 0.15, 0.02). Here k is in the reciprocal axes of the conventional cell."]}, "run_times": {"this_calculation": ["The learned potential PET-OMat, first guess at the structure, which DFT may not use (3 atoms): 7 s on 4 vCPUs (Intel Xeon).", "VASP, optB88-vdW single point, 2 runs (3 atoms): 31 s (7×7×7 k-mesh) and 33 s (5×5×5 k-mesh, spin-polarised, light settings) on 16 vCPUs (AMD EPYC).", "The learned potential PET-OMat, finite-difference Hessian to precondition DFT's relaxation (3 atoms): 8 s on 4 vCPUs (Intel Xeon).", "VASP, optB88-vdW relaxation (3 atoms, 5×5×5 k-mesh, 3 steps): 47 s on 16 vCPUs (Intel Xeon).", "VASP, optB88-vdW single point with band energies (3 atoms, 6×6×6 k-mesh, bands at 94 k-points): 60 s on 16 vCPUs (AMD EPYC).", "Together these used 47 vCPU-minutes."]}}